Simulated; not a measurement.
{"formula": "SrAuSb", "space_group": "P6_3/mmc", "property": "electric field gradients and quadrupole couplings", "method": {"name": "r²SCAN+rVV10", "program": "dft", "known_error": "These runs use's own PAW data, which differ from the ground state's."}, "notes": ["The gradients are for atoms at rest. Vzz is the tensor's principal value of largest size. A coupling is the size of eQVzz/h, for the isotope's tabulated quadrupole moment Q (Stone, IAEA, INDC(NDS)-0833, 2021).", "Spin–orbit coupling is left out, which can move the gradients at and beside Au and Sb. In our tests it moved some heavy elements' by next to nothing, and Bi's in Bi₂Se₃ by over half."], "caution": "Some of these results are doubtful; see the notes after them.", "values": {"sites": {"Sr": {"Vzz_1e21_V_per_m2": 0.19, "asymmetry": 0.0, "isotope": "87Sr", "quadrupole_coupling_size_MHz": 1.37, "highest_NQR_line_MHz": 0.228}, "Au": {"Vzz_1e21_V_per_m2": 39.8, "asymmetry": 0.0, "Vzz_axis": "along c", "isotope": "197Au", "quadrupole_coupling_size_MHz": 526, "highest_NQR_line_MHz": 263}, "Sb": {"Vzz_1e21_V_per_m2": -22.6, "asymmetry": 0.0, "isotope": "121Sb", "quadrupole_coupling_size_MHz": 297, "highest_NQR_line_MHz": 89.0}}}, "structure": {"cell": {"a": 4.7, "c": 8.681}, "sites": [["Sr", "2a", 0, 0, 0], ["Au", "2c", "1/3", "2/3", 0.25], ["Sb", "2d", "1/3", "2/3", 0.75]], "relaxed_in": "r²SCAN+rVV10", "starting_structure": "a calculated one from the Open Quantum Materials Database"}, "ground_state": {"method": "r²SCAN+rVV10", "program": "dft", "energy_above_hull_meV_per_atom": 0, "magnetic_order": "none"}, "notes_on_the_results": {"notes": ["By Löwdin's projections in the DFT code, Au's d orbitals hold 9.69 electrons, and dxy + dx²−y² − (dxz + dyz)/2 − dz² is −0.06, with z along the axis of Vzz. These counts move charge from anions to cations, so they compare only between sites with like neighbours, and to about 0.03 electron. A positive imbalance makes Vzz more positive, but uneven p orbitals, which aren't counted, often outweigh it.", "The gradient at Au is less sure than the known error says. Those of linear gold(I) were 11 to 38% too small, and those of square-planar gold(III) up to 1.9 mm/s off, most of all where the measured one is near zero.", "At Sr and Sb, a coarser mesh of k-points may change the gradient by up to a quarter, or by 0.04 × 10²¹ V/m² where it is small.", "The remaining notes are on the crystal's structure and ground state.", "Learned potentials relaxed some other structures of this formula and put them higher, and DFT didn't calculate them, so one may still be lower."]}, "run_times": {"this_property": ["r²SCAN+rVV10 single point with electric field gradients (6 atoms, 3,000 k-points): 83 s on 4 vCPUs (Intel Xeon).", "r²SCAN+rVV10 single point with electric field gradients on a coarser k-mesh as a check (6 atoms, 1,568 k-points): 38 s on 4 vCPUs (Intel Xeon).", "r²SCAN+rVV10 single point (6 atoms, 726 k-points): 18 s on 4 vCPUs (AMD EPYC).", "Together these used 9.3 vCPU-minutes."]}}